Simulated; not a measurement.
{"formula": "K6U2Mo4O21", "space_group": "P-1", "property": "refractive index and optical absorption", "method": {"name": "r²SCAN by independent particles, moved to HSE06's gap, without excitons, local fields, phonons or spin–orbit coupling", "program": "dft", "known_error": "In our tests on 54 crystals with direct gaps over 1.2 eV, it missed the refractive index measured below the gap by 3% on average, while Abbe numbers were about a quarter too high, and absorption near the edge was often only half the measured."}, "notes": ["The onsets share the error of HSE06's gap.", "Coordinates of k are in the reciprocal axes of the conventional cell.", "The remaining notes are on the crystal's structure and ground state.", "Where empty 5f levels set the gap, that in r²SCAN can be far narrower than a hybrid functional's, and we haven't tested it against measurement.", "With spin–orbit coupling a gap in r²SCAN is usually too narrow, so it needn't be nearer the real one than the gap without."], "caution": "Some of these results are doubtful; see the notes after them.", "structure": {"cell": {"a": 7.912, "b": 7.824, "c": 10.382, "alpha": 84.42, "beta": 72.15, "gamma": 80.91}, "sites": [["K", "2i", 0.163, 0.7949, 0.4744], ["K", "2i", 0.2747, 0.0954, 0.1626], ["K", "2i", 0.3938, 0.4315, 0.7757], ["U", "2i", 0.2189, 0.9835, 0.8155], ["Mo", "2i", 0.1501, 0.6502, 0.11], ["Mo", "2i", 0.3641, 0.2438, 0.4694], ["O", "1a", 0, 0, 0], ["O", "2i", 0.0736, 0.9391, 0.7203], ["O", "2i", 0.0868, 0.2815, 0.818], ["O", "2i", 0.1966, 0.1508, 0.4345], ["O", "2i", 0.1956, 0.4271, 0.1271], ["O", "2i", 0.2317, 0.7048, 0.9316], ["O", "2i", 0.2697, 0.7401, 0.1979], ["O", "2i", 0.2994, 0.4645, 0.4937], ["O", "2i", 0.3747, 0.0384, 0.8975], ["O", "2i", 0.4102, 0.141, 0.6195], ["O", "2i", 0.4375, 0.7763, 0.6722]], "relaxed_in": "r²SCAN", "starting_structure": "a measured one from the Crystallography Open Database"}, "values": {"refractive_index_at_long_wavelengths": 1.79, "electronic_permittivity": 3.2, "refractive_index_at_589_nm": 1.83, "refractive_index_at_589_nm_by_polarisation": {"at 23° from b": 1.8, "at 15° from a": 1.83, "at 36° from c": 1.85}, "birefringence_at_long_wavelengths": 0.043, "birefringence_at_589_nm": 0.051, "abbe_number": 29, "onset_of_direct_absorption_at_1_per_μm_eV": 4.19, "onset_above_band_gap_eV": 0.0, "onset_of_direct_absorption_at_10_per_μm_eV": 4.21, "direct_absorption_at_589_nm_per_μm": 0, "efficiency_of_an_ideal_solar_cell_0.5_μm_thick_by_direct_absorption_percent": 0.0}, "ground_state": {"method": "r²SCAN", "program": "dft", "energy_above_hull_meV_per_atom": 0, "magnetic_order": "none"}, "notes_on_the_results": {"notes": ["Every transition is moved up by 1.63 eV, which makes the least direct gap 4.19 eV, as in HSE06. That is also its band gap.", "The transition across r²SCAN's least direct gap, at the zone-boundary point k = (0, 0.5, 0.5), is weak: its Kane energy 2|p|²/m is 0.13 eV, as a mean over polarisations. That is summed over the 2 transitions within about 0.03 eV of the lowest. The first transition at that point whose mean Kane energy is 1 eV or more lies 2.60 eV higher. But absorption is strong just above that gap, so the transition across the least direct gap doesn't describe the edge.", "Some polarisation reaches 1 per μm at 4.19 eV, and at 4.98 eV all of them do, a spread of 0.79 eV. The first polarisation lies at 53° from c and the last at 40° from a, 89° apart. In between, the strongest absorption falls back to 1.7 per μm, at 4.52 eV.", "Up to 11 eV, the mean ε₂, smoothed by 0.1 eV, has 5 peaks, of which the lowest in energy and the most prominent are 0.74 at 4.6 eV, 4.9 at 6.9 eV, 4.1 at 8.8 eV and 4.3 at 9.9 eV.", "With an empty 5f shell, the real absorption can begin far under HSE06's gap. UO₃'s begins about 1 eV under it (Wei et al., Chem. Sci. 16, 6744, 2025), and uranyl salts absorb from 2.5 eV (Skrodzki et al., Sci. Rep. 8, 11629, 2018), though our HSE06 gives UO₂F₂ a gap of 5.0 eV. If p, d or f levels of uranium form a band edge, spin–orbit coupling mixes them, which can brighten a weak or forbidden transition, though not one that parity forbids, and can shrink the spread between polarisations. r²SCAN misplaces the f levels of uranium, so the transitions from or to them are unreliable.", "Spin–orbit coupling, which is left out, narrows the least direct gap by 0.38 eV, and may move the onsets by as much.", "A uranyl group also absorbs light from about 2.5 eV (Skrodzki et al., 2018, Sci. Rep. 8, 11629), by an excitation within the group, which a band gap leaves out.", "The remaining notes are on the crystal's structure and ground state.", "The ground state's band edges weren't searched for again with spin–orbit coupling, so its gap with that may be too wide."]}, "run_times": {"this_property": ["HSE06 single point with band energies (33 atoms, 18 k-points, bands at 7 k-points): 5.7 min on 32 vCPUs (AMD EPYC).", "r²SCAN single point with independent-particle optics (33 atoms, 32 k-points, 295 bands, k·p interpolation between the k-points): 57 s on 16 vCPUs (AMD EPYC).", "r²SCAN single point with independent-particle optics (33 atoms, 32 k-points, 1 k-point for the optics, 101 empty bands): 40 s on 16 vCPUs (AMD EPYC).", "Together these used 3.4 vCPU-hours."]}}